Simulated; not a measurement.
{"formula": "Rb2MnAlSe4", "space_group": "Fddd", "property": "Bader charges", "method": {"name": "r²SCAN+rVV10, with Bader's analysis of the density", "program": "our DFT code", "known_error": "In our tests on over 100 crystals, our DFT code's and VASP's mean charges of an element differed by 0.01 e in the median, and by about 0.3 e at most, in perchlorates, where our DFT code's match a calculation with all the electrons."}, "notes": ["A Bader charge is not an oxidation state: in a salt it's usually smaller, and in an alloy it also counts how the atoms share the space.", "Our own script averages the atoms' charges, and gives any maximum of the density on a bond between two like atoms of a non-metal or metalloid to those atoms.", "Electrons between the atoms, as in an electride, count as an atom's unless the density has a maximum there.", "The remaining notes are on the crystal's structure and ground state.", "Without a U, r²SCAN+rVV10 can turn an insulating sulfide or selenide with moments into a metal, as r²SCAN did GaV₄S₈ in our tests, though most such metals had no gap in HSE06 either.", "r²SCAN+rVV10 can give a metal moments that are too large, or that the real one lacks, and can choose the wrong order."], "caution": "The crystal's structure or ground state is in some doubt; see the notes after the results.", "values": {"mean_charges_e": {"Rb": 0.83, "Mn": 1.06, "Al": 2.23, "Se": -1.24}, "mean_basin_volumes_Å3": {"Rb": 29.5, "Mn": 13.8, "Al": 6.0, "Se": 41.0}}, "structure": {"origin_choice": 2, "cell": {"a": 6.031, "b": 13.902, "c": 23.176}, "sites": [["Rb", "16g", 0.125, 0.125, 0.3043], ["Mn", "8a", 0.125, 0.125, 0.125], ["Al", "8b", 0.125, 0.125, 0.625], ["Se", "32h", 0.1197, 0.2742, 0.8209]], "relaxed_in": "r²SCAN+rVV10", "starting_structure": "a calculated one from the Alexandria database"}, "ground_state": {"method": "r²SCAN+rVV10", "program": "our DFT code", "energy_above_hull_meV_per_atom": 74, "magnetic_order": "ferromagnetic", "kind_of_order_is_decided_in_this_method": false}, "notes_on_the_results": {"notes": ["The remaining notes are on the crystal's structure and ground state.", "The magnetic order is undecided, since the lowest states are too close to rank with confidence."]}, "run_times": {"this_property": ["Our DFT code, r²SCAN+rVV10 single point with Bader charges (16 atoms, 256 k-points, spin-polarised): 1.9 min on 16 vCPUs (Intel Xeon)."]}}